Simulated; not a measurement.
{"formula": "TiCrP", "space_group": "P-62m", "property": "surface energy and work function", "of": {"face": "(1 1 -2 1)", "terminations": ["2 P, with 2 Ti at 0.22 Å beneath it as cut", "CrP, with Ti at 0.42 Å beneath it as cut"]}, "method": {"name": "r²SCAN on a slab", "program": "dft", "known_error": "In our r²SCAN tests on four faces of Fe and Ni, work functions were 0.25 to 1.0 eV too low, and Fe's mean surface energy matched measurement; other magnets' are untested."}, "notes": ["The slab was started in the crystal's magnetic order, and no other was tried at the face.", "The surface stress is rough: in our test on one face of a metal, it went from 0.8 to 1.9 N/m with the mesh and the thickness.", "The moments are sizes, for each element's outermost atoms, however deep those lie. Each is within a sphere whose radius is about 0.4 of its atom's shortest bond, so a change in that bond at the face changes the value by that alone.", "The slab's two sides differ, so its energy and stress are their means, and any pair of numbers is in the order of the terminations.", "The slab is bare and stoichiometric. A learned potential (PET-OMat) chose its cut and starting positions, from which r²SCAN relaxed it, with its middle held. A reconstruction may have been missed, and no other thickness was tried.", "The remaining notes are on the crystal's structure and ground state.", "r²SCAN puts the magnetic metals Cr, Fe and Co too low in energy beside many of their compounds, so one that has been made can seem unstable, most of all where that element is among its competing phases."], "caution": "The crystal's structure or ground state is in some doubt; see the notes after the results.", "structure": {"cell": {"a": 6.378, "c": 3.235}, "sites": [["Ti", "3f", 0.4048, 0, 0], ["Cr", "3g", 0.7466, 0, 0.5], ["P", "1a", 0, 0, 0], ["P", "2d", "1/3", "2/3", 0.5]], "relaxed_in": "r²SCAN", "starting_structure": "a measured one from the Crystallography Open Database", "slab": {"atoms": 45, "thickness_A": 11.4, "surface_cell": {"a": 7.15, "b": 7.15, "gamma": 101.1}}}, "values": {"mean_surface_energy_J_per_m2": 1.94, "work_function_eV": [4.39, 4.21], "mean_tensile_surface_stress_averaged_over_directions_N_per_m": -0.3, "outer_atoms_move_out_from_slab_middle_A": [{"P": 0.12}, {"Cr": 0.16, "P": 0.18}], "moment_within_spheres_of_topmost_atoms_μB": [{"Cr": 2.55}, {"Cr": 3.18}], "their_moment_within_spheres_in_the_crystal_μB": [{"Cr": 0.46}, {"Cr": 0.46}]}, "ground_state": {"method": "r²SCAN", "program": "dft", "energy_above_hull_meV_per_atom": 5, "magnetic_order": "ferromagnetic"}, "notes_on_the_results": {"notes": ["The cut breaks 17.9 Ti–Cr (2.71 to 2.78 Å), 13.9 Ti–P (2.52 to 2.58 Å), 13.9 Ti–Ti (3.23 to 3.36 Å), 10.0 Cr–P (2.29 to 2.42 Å) and 4.0 Cr–Cr (2.80 Å) bonds per nm², for the two new faces together.", "The remaining notes are on the crystal's structure and ground state.", "The crystal lies 5 meV per atom above another structure of this formula, one built by analogy with a form of TiVP, in space group Pnma.", "DFT often gives a metal weak moments that the real one lacks, so this one's may not be real."]}, "run_times": {"this_property": ["The learned potential PET-OMat, first guess at the structure, which DFT may not use (9 atoms): 9 s on 4 vCPUs (Intel Xeon).", "The learned potential PET-OMat, screening and relaxations of candidate slabs, 3 runs (at most 96 atoms): from 36 s (1 face) to 3.1 min (10 faces) on 16 vCPUs (AMD EPYC), summing to 4.5 min.", "r²SCAN relaxation in a fixed cell, 3 runs (spin-polarised, cell with vacuum): from 84 s (36 atoms, 36 k-points, 6 steps) to 6.7 min (45 atoms, 36 k-points, 6 steps) on 16 vCPUs (AMD EPYC), summing to 9.8 min.", "r²SCAN single point, 6 runs (spin-polarised): from 24 s (9 atoms, 1,701 k-points) to 4.5 min (45 atoms, 64 k-points, cell with vacuum) on 16 vCPUs (AMD EPYC), summing to 9.6 min.", "Together these used 6.4 vCPU-hours.", "These runs were for 3 cuts of its faces together."]}}